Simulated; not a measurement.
{"formula": "Sr3InP3", "space_group": "Pnma", "property": "Bader charges", "method": {"name": "r²SCAN+rVV10, with Bader's analysis of the density", "program": "our DFT code", "known_error": "In our tests on over 100 crystals, our DFT code's and VASP's mean charges of an element differed by 0.01 e in the median, and by about 0.3 e at most, in perchlorates, where our DFT code's match a calculation with all the electrons."}, "notes": ["Sites are numbered by element in the order of the structure's list, and are given only where an element's atoms differ by 0.05 e or more.", "A Bader charge is not an oxidation state: in a salt it's usually smaller, and in an alloy it also counts how the atoms share the space.", "Our own script averages the atoms' charges, and gives any maximum of the density on a bond between two like atoms of a non-metal or metalloid to those atoms."], "caution": "The crystal's structure or ground state is in some doubt; see the notes after the results.", "values": {"mean_charges_e": {"Sr": 1.43, "In": 0.71, "P": -1.66}, "charges_of_unlike_sites_e": {"P1": -1.54, "P2": -1.71, "P3": -1.73}, "mean_basin_volumes_Å3": {"Sr": 20.0, "In": 21.2, "P": 36.8}}, "structure": {"cell": {"a": 12.818, "b": 4.324, "c": 13.825}, "sites": [["Sr", "4c", 0.0737, 0.25, 0.1045], ["Sr", "4c", 0.2742, 0.25, 0.2935], ["Sr", "4c", 0.3562, 0.25, 0.003], ["In", "4c", 0.0526, 0.25, 0.7018], ["P", "4c", 0.0467, 0.25, 0.3564], ["P", "4c", 0.0952, 0.25, 0.885], ["P", "4c", 0.2416, 0.25, 0.6281]], "relaxed_in": "r²SCAN+rVV10", "starting_structure": "a measured one from the Crystallography Open Database"}, "ground_state": {"method": "r²SCAN+rVV10", "program": "our DFT code", "energy_above_hull_meV_per_atom": 0, "magnetic_order": "none"}, "notes_on_the_results": {"notes": ["The remaining notes are on the crystal's structure and ground state.", "Learned potentials relaxed some other structures of this formula and put them higher, and DFT didn't calculate them, so one may still be lower.", "At its size, the gap in r²SCAN+rVV10 is typically 20 to 40% too narrow, by our tests, and can be under half the real one."]}, "run_times": {"this_property": ["Our DFT code, r²SCAN+rVV10 single point with Bader charges (28 atoms, 48 k-points): 27 s on 16 vCPUs (AMD EPYC)."]}}